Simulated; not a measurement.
{"formula": "K3TlPa2Se6", "space_group": "C2/m", "property": "magnetic ground state among collinear orders", "method": {"name": "r²SCAN+rVV10", "program": "dft", "known_error": "On compounds of Ce, Yb and the actinides in our tests, it told rightly whether a magnet has a net moment or is an antiferromagnet in 29 of 41, and gave moments to 30 of 43 that have no magnetic order. Its competing phases and elements may have used any of our builds. Put on one zero, their energies agreed within 0.13 meV per atom in nine of ten, but about one magnetic run in fifty ended in another state."}, "notes": ["The moments are spins alone, and a site's is that within a sphere whose radius is about 0.4 of its atom's shortest bond.", "The values with spin–orbit coupling rest on a further run, with no atom moved and the spins started along c. All the others leave it out.", "Few compounds of Pa have been made, so a missing competing phase is likelier than usual.", "A partly filled 5f shell has several states in r²SCAN, and a calculation can end in one that is up to 0.1 eV per atom above the lowest, with another gap and another ranking of the magnetic orders.", "The moments on protactinium are the spins alone, without the orbital moment, which opposes the spin and is usually as large or larger. The real moments on protactinium, and their order, may be quite different, or they may vanish.", "The fillings of the 5f orbitals in these states weren't compared, so some of the difference between them may not be a coupling of the spins.", "r²SCAN puts the filled 5f levels of protactinium too high and the empty ones too low, so the real gap may be much wider than r²SCAN's.", "With spin–orbit coupling a gap in r²SCAN+rVV10 is usually too narrow, so it needn't be nearer the real one than the gap without."], "caution": "Some of these results are doubtful; see the notes after them.", "values": {"magnetic_order": "antiferromagnetic", "kind_of_order_is_decided_in_this_method": true, "net_moment_μB_per_formula_unit": 0.0, "site_moments_μB": {"Pa": [0.95, -0.95]}, "with_spin_orbit": {"sizes_of_spin_moments_μB": {"Pa": 0.86}}, "without_it_on_the_same_k_points": {"sizes_of_spin_moments_μB": {"Pa": 0.95}}, "list_of_orders": [{"order": "the ground state's order (spins opposed in all of the Pa–Pa pairs at 4.22 Å, none at 7.82 Å and all at 7.84 Å)", "energy_meV_per_magnetic_atom": -75}, {"order": "spins opposed in all of the Pa–Pa pairs at 4.22 Å, none at 7.82 Å and none at 7.84 Å", "energy_meV_per_magnetic_atom": -75}, {"order": "spins opposed in all of the Pa–Pa pairs at 4.22 Å, all at 7.82 Å and all at 7.84 Å", "energy_meV_per_magnetic_atom": -74}, {"order": "spins opposed in all of the Pa–Pa pairs at 4.22 Å, all at 7.82 Å and none at 7.84 Å", "energy_meV_per_magnetic_atom": -74}, {"order": "parallel spins", "energy_meV_per_magnetic_atom": 0}]}, "structure": {"cell": {"a": 19.376, "b": 4.318, "c": 9.192, "beta": 103.36}, "sites": [["K", "2a", 0, 0, 0], ["K", "4i", 0.3481, 0, 0.6611], ["Tl", "2c", 0, 0, 0.5], ["Pa", "4i", 0.3332, 0, 0.1671], ["Se", "4i", 0.1755, 0, 0.6303], ["Se", "4i", 0.1763, 0, 0.0581], ["Se", "4i", 0.4767, 0, 0.2356]], "relaxed_in": "r²SCAN+rVV10", "starting_structure": "a calculated one from the Alexandria database"}, "ground_state": {"method": "r²SCAN+rVV10", "program": "dft", "energy_above_hull_meV_per_atom": 35}, "notes_on_the_results": {"notes": ["By their coarse meshes of k-points, the list's energies can be several meV off.", "Spins are opposed in all of the Pa–Pa pairs at 4.32 Å and in half at 4.46 Å. The spins form alternating (111) layers, 3.7 Å apart.", "This is the lowest state found from 13 collinear starts. The list's distances and energies, per Pa, are from rougher runs with fewer k-points, on the structure relaxed from parallel spins. With the two compared states relaxed and with the full k-points, this state lies 94 meV per Pa below parallel spins. The list leaves out further states, from −0.1 up. In the list, the state at 0 is a metal.", "The ground state's band edges weren't searched for again with spin–orbit coupling, so its gap with that may be too wide."]}}